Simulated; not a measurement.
{"formula": "BaAl2GeSi", "space_group": "I4/mmm", "property": "random alloy", "of": {"alloy": "BaAl2(Ge1-xSix)2", "x": 0.5}, "method": {"name": "r²SCAN on a special quasirandom cell of 60 atoms, at 0 K and without the entropy of mixing", "program": "The DFT code, and icet 4.0 for the arrangement", "known_error": "We have no test on such alloys, and in our tests on eight alloys of two metals, the mixing energy missed the measured or fitted one by 17 meV per atom on average, and by 48 in Cu–Au."}, "notes": ["Neither end member was found to have moments, and the cell was calculated without spin.", "The distances are means over each shared site's 4 nearest atoms.", "The formation energy is relative to bcc Ba, fcc Al, diamond Ge and diamond Si."], "values": {"mixing_energy_meV_per_atom": -0.1, "interaction_parameter_eV_per_shared_site": -0.001, "formation_energy_eV_per_atom": -0.421, "density_g_per_cm3": 4.14, "volume_Å3_per_atom": 23.43, "volume_above_vegards_law_percent": 0.1, "mean_nearest_neighbour_distances_Å": {"Al–Ge": 2.58, "Al–Si": 2.54}}, "structure": {"cell": {"a": 4.143, "c": 13.65}, "sites": [["Ba", "2a", 0, 0, 0], ["Al", "4d", 0, 0.5, 0.25], [{"Ge": 0.5, "Si": 0.5}, "4e", 0, 0, 0.3605]], "relaxed_in": "r²SCAN", "starting_structure": "one between the relaxed BaAl2Ge2 and BaAl2Si2, both begun in the structure of BaAl2Ge2, which is a measured one from the Crystallography Open Database"}, "ground_state": {"method": "r²SCAN", "program": "dft", "energy_above_hull_meV_per_atom": 11}, "notes_on_the_results": {"notes": ["Among measured and predicted phases the hull is of BaAl2Ge2 (Pnma) and BaAl2Si2 (Pnma), and lies 11 meV per atom below the end members in this structure, from which the mixing energy is taken.", "The mixing energy takes the end members on the cell's own k-points, and would be 0.0 meV per atom with them on their usual meshes. In our tests on small cells of metals, the k-points left errors of up to 4 meV per atom in the mixing energy.", "The structure is the supercell's average, in BaAl2Ge2's symmetry, and the atoms lie up to 0.03 Å from its sites. A learned potential took the relaxation's first steps, and DFT finished it."]}, "run_times": {"this_property": ["r²SCAN single point, 4 runs (5 atoms): from 5 s (288 k-points, light settings) to 9 s (800 k-points) on 4 vCPUs (AMD EPYC), summing to 30 s.", "r²SCAN relaxation (5 atoms, 400 k-points, 4 steps): 12 s on 4 vCPUs (AMD EPYC).", "r²SCAN single point with band energies, 2 runs (5 atoms, 400 k-points): 6 s (bands at 17 k-points) and 11 s (bands at 172 k-points) on 4 vCPUs (AMD EPYC).", "r²SCAN single point with band energies (5 atoms, 400 k-points, bands at 545 k-points): 10 s on 16 vCPUs (AMD EPYC).", "The learned potential PET-MAD, first guess at the structure, which DFT may not use (5 atoms): 11 s on 4 vCPUs (Intel Xeon).", "r²SCAN single point, 6 runs (5 atoms): from 6 s (72 k-points, spin-polarised) to 24 s (960 k-points) on 4 vCPUs (AMD EPYC), summing to 81 s.", "r²SCAN single point (60 atoms, 80 k-points): 2.4 min on 16 vCPUs (AMD EPYC).", "r²SCAN relaxation, 2 runs (5 atoms, 5 steps): 15 s (400 k-points) and 19 s (800 k-points) on 4 vCPUs (AMD EPYC).", "r²SCAN relaxation (60 atoms, 36 k-points, 4 steps): 98 s on 16 vCPUs (AMD EPYC).", "r²SCAN single point with band energies (5 atoms, 400 k-points, bands at 184 k-points): 9 s on 4 vCPUs (AMD EPYC).", "The learned potential PET-MAD, relaxations of the shaken end members, with the choice of their supercell, 2 runs: 29 s (60 atoms) and 38 s (120 atoms) on 4 vCPUs (Intel Xeon).", "HSE06 single point with band energies, 2 runs (5 atoms, 147 k-points, bands at 6 k-points): 11 to 12 s each on 16 vCPUs (AMD EPYC).", "icet and the learned potential PET-MAD, search for a special quasirandom structure, and its relaxation to start DFT from (60 atoms): 27 s on 4 vCPUs (Intel Xeon).", "Together these used 93 vCPU-minutes.", "Its runs, timed or not, include those on its pure end members."]}}